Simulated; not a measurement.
{"formula": "Tb4SiBr6", "space_group": "Pbam", "property": "band gap", "method": {"name": "HSE06, without phonons or spin–orbit coupling", "program": "our DFT code", "known_error": "In our tests HSE06 closed several narrow gaps, of up to 0.3 eV, and an optical one of 0.75 eV. A zero can also be false where the real crystal has a lower symmetry."}, "notes": ["The calculation keeps the crystal's symmetry, so it could miss a gap that needs orbitals or charges to order, or atoms to pair.", "The remaining notes are on the crystal's structure and ground state.", "Tb is calculated as trivalent, with its 4f electrons held in the core, so their moment and levels are left out. Its PAW file is pslibrary's, regenerated with an added f projector that was set by agreement with VASP."], "values": {"band_gap_eV": 0.0}, "structure": {"cell": {"a": 13.089, "b": 13.91, "c": 4.022}, "sites": [["Tb", "4g", 0.119, 0.1599, 0], ["Tb", "4h", 0.1197, 0.9211, 0.5], ["Si", "2a", 0, 0, 0], ["Br", "4g", 0.2415, 0.3377, 0], ["Br", "4h", 0, 0.2585, 0.5], ["Br", "4h", 0.2419, 0.5891, 0.5]], "relaxed_in": "r²SCAN+rVV10", "starting_structure": "a measured one from the Crystallography Open Database"}, "ground_state": {"method": "r²SCAN+rVV10", "program": "our DFT code", "energy_above_hull_meV_per_atom": 0, "band_gap_eV": 0.0, "magnetic_order_without_4f_moments": "none"}, "run_times": {"this_property": ["Our DFT code, HSE06 single point with band energies (22 atoms, 12 k-points, bands at 6 k-points): 4.9 min on 32 vCPUs (AMD EPYC)."]}}